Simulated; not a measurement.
{"formula": "FePt2", "space_group": "I4/mmm", "property": "plasma frequency and Fermi velocity", "method": {"name": "r²SCAN", "program": "The DFT code and BoltzTraP2 26.3.1", "known_error": "In our tests on 28 metals, its plasma frequencies missed the measured ones by 13% in the median and were mostly too high, most of all in the magnets Fe and FeSn, at 1.7 and 2.6 times the measured."}, "notes": ["BoltzTraP2 interpolated the bands from 387 irreducible k-points. The sums over the Fermi surface are at 300 K, without spin–orbit coupling. The plasma frequency is Drude's, unscreened. All electrons are taken to have one mean free path λ, which isn't calculated. Correlations that make electrons heavier are left out.", "These are the figures of the magnetic order that is given, and can change much with that order.", "The remaining notes are on the crystal's structure and ground state.", "r²SCAN puts the magnetic metals Cr, Fe and Co too low in energy beside many of their compounds, so one that has been made can seem unstable, most of all where that element is among its competing phases.", "r²SCAN can give a metal moments that are too large, or that the real one lacks, and can choose the wrong order."], "caution": "The crystal's structure or ground state is in some doubt; see the notes after the results.", "values": {"plasma_frequency_eV": 7.1, "rms_fermi_velocity_1e5_m_per_s": 6.98, "resistivity_times_mean_free_path_1e-16_ohm_m2": 7.69, "lowest_plasma_frequency_eV": 5.57, "highest_plasma_frequency_eV": 7.76, "resistivity_times_mean_free_path_along_best_axis_1e-16_ohm_m2": 6.15, "resistivity_times_mean_free_path_along_worst_axis_1e-16_ohm_m2": 15.4, "spin_polarisation_of_current_percent": 28}, "structure": {"cell": {"a": 2.748, "c": 11.419}, "sites": [["Fe", "2a", 0, 0, 0], ["Pt", "4e", 0, 0, 0.3425]], "relaxed_in": "r²SCAN", "starting_structure": "a calculated one from the Alexandria database"}, "ground_state": {"method": "r²SCAN", "program": "dft", "energy_above_hull_meV_per_atom": 4, "magnetic_order": "ferromagnetic", "kind_of_order_is_decided_in_this_method": false}, "notes_on_the_results": {"notes": ["The plasma frequency is 7.76 eV in the ab plane and 5.57 along c, with a root mean square of 7.10.", "The resistivity times λ is 6.15 × 10⁻¹⁶ Ω m² in the ab plane and 15.4 along c, with a harmonic mean of 7.69.", "The mean plasma frequency is 5.68 eV for the majority spin and 4.27 eV for the minority spin, which add in squares. In these sums the two spins have 0.17 and 0.40 states per eV and atom, with root-mean-square velocities of 10.3 and 4.99 × 10⁵ m/s. With one relaxation time, the current's spin polarisation is 28%, in favour of the majority spin.", "The remaining notes are on the crystal's structure and ground state.", "The crystal's relaxation began in space group C2/m with 6 atoms in the primitive cell, and ended within 0.03 Å of the higher symmetry of space group I4/mmm.", "The magnetic order is undecided, since an order that lay near or below parallel spins in rougher runs has no final run on this structure."]}, "run_times": {"this_property": ["r²SCAN single point with band energies, 3 runs (3 atoms, 4,608 k-points, spin-polarised): from 33 s (bands at 387 k-points) to 38 s (bands at 320 k-points) on 4 vCPUs (Intel Xeon), summing to 1.8 min.", "BoltzTraP2, band interpolation and Boltzmann transport, 2 runs (3 atoms, 11 bands): 23 s (157 irreducible k-points) and 25 s (387 irreducible k-points) on 4 vCPUs (AMD EPYC).", "Together these used 10 vCPU-minutes."]}}